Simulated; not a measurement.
{"formula": "MgTe", "space_group": "P6_3mc", "property": "core-level binding energy in X-ray photoemission", "of": {"line": "Te 3d5/2"}, "method": {"name": "HSE06 without the valence electrons' spin–orbit coupling, with a core electron taken out of one atom in a supercell of 48 atoms, and the valence electrons relaxed (ΔSCF)", "program": "dft", "known_error": "In our tests without moments, this calculation in HSE06 put 15 measured lines of elements past Ti too low by 0.4 to 2.8 eV, so only differences between one element's crystals should be set against measurements."}, "notes": ["The hole leaves the supercell charged. The DFT code adds 0.36 eV for its periodic images, with the electrons' permittivity of 4.9 to 5.0 that it gives in r²SCAN.", "Counted from the valence band's top, an energy tells as much of that top as of the atom's charge, and a spectrum that is counted from the Fermi level would lie higher.", "If the valence band's top is mainly of the p states of Te, spin–orbit coupling would raise it, and the energy with it, by tenths of an eV.", "The energies are the calculation's own, with no measured line to set their scale. In the supercell, the DFT code's search for a lower state of the electrons was off. Satellites, vibrations and surfaces are left out.", "The remaining notes are on the crystal's structure and ground state.", "The gap in r²SCAN+rVV10 is typically 20 to 30% too narrow, by our tests.", "With spin–orbit coupling a gap in r²SCAN+rVV10 is usually too narrow, so it needn't be nearer the real one than the gap without."], "values": {"binding_energy_from_the_valence_band_top_eV": 568.36, "counted_from": "the valence band's top"}, "structure": {"cell": {"a": 4.56, "c": 7.424}, "sites": [["Mg", "2b", "1/3", "2/3", 0], ["Te", "2b", "1/3", "2/3", 0.3762]], "relaxed_in": "r²SCAN+rVV10", "starting_structure": "a measured one from the Crystallography Open Database"}, "ground_state": {"method": "r²SCAN+rVV10", "program": "dft", "energy_above_hull_meV_per_atom": 0, "magnetic_order": "none"}, "notes_on_the_results": {"notes": ["The same calculation in plain r²SCAN gives 571.31 eV. Part of that difference is the core's own, and alike in all of the element's crystals."]}, "run_times": {"this_property": ["HSE06 single point (4 atoms, 48 k-points): 10 s on 16 vCPUs (AMD EPYC).", "r²SCAN DFPT permittivity and Born charges with their ground state (4 atoms, 75 k-points, 320-point k-mesh for the density and further k-points of its own for the field's response): 26 s on 4 vCPUs (AMD EPYC).", "pydefect, image-charge correction: 3 s on 4 vCPUs (Intel Xeon).", "HSE06 ΔSCF core-level binding energy from a ground state and a spin-polarised core-hole run (48 atoms, 4 k-points): 44 min on 32 vCPUs (Intel Xeon).", "r²SCAN+rVV10 single point (4 atoms, 48 k-points): 4 s on 4 vCPUs (AMD EPYC).", "r²SCAN single point (4 atoms, 48 k-points): 5 s on 4 vCPUs (AMD EPYC).", "r²SCAN ΔSCF core-level binding energy from a ground state and a spin-polarised core-hole run (48 atoms, 4 k-points): 67 s on 16 vCPUs (AMD EPYC).", "Together these used 24 vCPU-hours."]}}